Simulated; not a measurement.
{"formula": "La2IrZn2", "space_group": "C2/m", "property": "relaxed structure and formation energy", "method": {"name": "r²SCAN", "program": "our DFT code", "known_error": "On alloys and other crystals with few anions or none in our tests, it missed measured formation enthalpies by 0.05 eV per atom and volumes by 1.5% on average. Its competing phases and elements may have used any of our builds. Put on one zero, their energies agreed within 0.13 meV per atom in nine of ten, but about one magnetic run in fifty ended in another state."}, "notes": ["A learned potential took the relaxation's first steps, and DFT finished it. No distortion of lower symmetry was looked for, except any that an order of spins or orbitals brings, so the crystal may be unstable against one.", "The values with spin–orbit coupling rest on a further run, with no atom moved. All the others leave it out. In our tests on six compounds, our DFT code and VASP differed by 0.01 eV per atom on average in the coupling's effect on the formation energy.", "The hull is built from a list of measured and predicted phases of these elements, in the same method. Most of those were relaxed by a learned potential and then loosely by DFT, which in a few left the potential's cell as it was.", "In our tests the cohesive energies of 22 transition metals missed by 0.4 eV per atom on average, and a compound carries its elements' errors in proportion.", "The states at the Fermi level are averaged over about 0.1 eV.", "A label such as La1 counts that element's sites, in the structure's order.", "The formation energy is relative to double hcp La, fcc Ir and hcp Zn.", "Our list of phases has no other structure of this formula, so none was compared."], "structure": {"cell": {"a": 11.48, "b": 4.003, "c": 12.065, "beta": 117.8}, "sites": [["La", "4i", 0.0771, 0, 0.3615], ["La", "4i", 0.2095, 0, 0.1211], ["Ir", "4i", 0.273, 0, 0.6957], ["Zn", "4i", 0.3818, 0, 0.4142], ["Zn", "4i", 0.4916, 0, 0.1132]], "relaxed_in": "r²SCAN", "before_relaxation": {"source": "a calculated one from the Alexandria database", "space_group": "C2/m", "cell": {"a": 11.521, "b": 4.031, "c": 12.03, "beta": 117.34}, "sites": [["La", "4i", 0.0765, 0, 0.3619], ["La", "4i", 0.2087, 0, 0.1204], ["Ir", "4i", 0.274, 0, 0.696], ["Zn", "4i", 0.3813, 0, 0.4139], ["Zn", "4i", 0.4894, 0, 0.1135]]}}, "values": {"formation_energy_eV_per_atom": -0.56, "energy_above_hull_meV_per_atom": 12, "cohesive_energy_eV_per_atom": 4.15, "band_gap_eV": 0.0, "states_at_fermi_level_per_eV_per_atom": 0.7, "unenhanced_sommerfeld_coefficient_mJ_per_K2_per_mol_of_atoms": 1.65, "density_g_per_cm3": 8.14, "volume_Å3_per_atom": 24.52, "magnetic_order": "none", "formation_energy_with_spin_orbit_eV_per_atom": -0.55, "band_gap_with_spin_orbit_eV": 0.0, "states_at_fermi_level_with_spin_orbit_per_eV_per_atom": 0.7, "dimensions_of_bonding": 3, "is_polar": false, "nearest_neighbours_Å": {"Zn–Zn": 2.53, "Ir–Zn": 2.59, "La–Ir": 2.92}, "neighbours": {"La1": "4 Ir (2 at 2.92, 1 at 3.59 and 1 at 3.75 Å), 7 Zn at 3.22 to 3.35 Å and 3 La (1 at 3.85 and 2 at 4.00 Å)", "La2": "2 Ir at 2.92 Å, 6 Zn at 3.14 to 3.35 Å and 5 La (1 at 3.85, 2 at 3.99 and 2 at 4.00 Å)", "Ir": "3 Zn (2 at 2.59 and 1 at 2.61 Å) and 6 La (4 at 2.92, 1 at 3.59 and 1 at 3.75 Å)", "Zn1": "1 Zn at 2.53 Å, 2 Ir at 2.59 Å and 6 La at 3.14 to 3.28 Å", "Zn2": "1 Ir at 2.61 Å, 1 Zn at 2.83 Å (Ir–Zn–Zn 110°) and 7 La (2 at 3.17, 1 at 3.28 and 4 at 3.35 Å)"}, "lowest_mixture_of_other_formulas": [{"formula": "LaZn2", "space_group": "Imma", "share_of_atoms": 0.429, "formation_energy_eV_per_atom": -0.4, "structure_is_from": "the Materials Project"}, {"formula": "LaIrZn", "space_group": "Pnma", "share_of_atoms": 0.343, "formation_energy_eV_per_atom": -0.681, "structure_is_by_analogy": true}, {"formula": "La5Ir3", "space_group": "P4/ncc", "share_of_atoms": 0.229, "formation_energy_eV_per_atom": -0.729, "structure_is_from": "the Materials Project"}], "energy_above_that_mixture_meV_per_atom": 12}, "notes_on_the_results": {"notes": ["The relaxed crystal is itself among the listed phases, one from Alexandria.", "No lower state came from starting with parallel or opposed spins."]}, "run_times": {"relaxation_and_ground_state": ["The learned potential PET-MAD, first guess at the structure, which DFT may not use (10 atoms): 11 s on 4 vCPUs (AMD EPYC).", "Our DFT code, r²SCAN single point, 4 runs (10 atoms): from 13 s (135 k-points, light settings) to 26 s (40 k-points, spin-polarised) on 4 vCPUs (AMD EPYC), summing to 69 s.", "Our DFT code, r²SCAN single point, 9 runs: from 10 s (10 atoms, 135 k-points, spin-polarised, light settings) to 32 s (20 atoms, 72 k-points, spin-polarised, light settings) on 16 vCPUs (AMD EPYC), summing to 2.5 min.", "Our DFT code, r²SCAN relaxation (10 atoms, 180 k-points, 6 steps): 18 s on 16 vCPUs (AMD EPYC).", "Our DFT code, r²SCAN single point with band energies (10 atoms, 200 k-points, bands at 294 k-points): 30 s on 16 vCPUs (AMD EPYC).", "Our DFT code, r²SCAN single point with density of states (10 atoms, 100 k-points, 800-point k-mesh for the density of states): 13 s on 16 vCPUs (AMD EPYC).", "Our DFT code, r²SCAN+SOC single point with density of states (10 atoms, 100 k-points, 800-point k-mesh for the density of states): 68 s on 16 vCPUs (AMD EPYC).", "Together these used 80 vCPU-minutes."]}}